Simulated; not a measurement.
{"formula": "La4Ce3AcN8", "space_group": "R-3m", "property": "relaxed structure and formation energy", "method": {"name": "r²SCAN", "program": "dft", "known_error": "On compounds other than oxides and halides in our tests, it missed measured formation enthalpies by 0.06 eV per atom and volumes by 1.6% on average."}, "notes": ["A learned potential took the relaxation's first steps, and DFT finished it. No distortion of lower symmetry was looked for, except any that an order of spins or orbitals brings, so the crystal may be unstable against one.", "The values with spin–orbit coupling rest on a further run, with no atom moved and the spins started along c. All the others leave it out.", "The hull is built from a list of measured and predicted phases of these elements, in the same method. Most of those were relaxed by a learned potential and then loosely by DFT, which in a few left the potential's cell as it was.", "The states at the Fermi level are averaged over about 0.1 eV.", "A label such as La1 counts that element's sites, in the structure's order.", "The formation energy is relative to double hcp La, fcc Ce, fcc Ac and N₂ molecules.", "Our list of phases has no other structure of this formula, so none was compared.", "r²SCAN leaves the 4f electron of trivalent Ce at the Fermi level, which can make an insulator a metal. A partly filled 4f shell has several states in r²SCAN, and a calculation can end in one that is up to 0.1 eV per atom above the lowest.", "Actinium has no stable isotope, so this crystal is radioactive.", "r²SCAN can give a metal moments that are too large, or that the real one lacks, and can choose the wrong order.", "The moment on Ce is the spin alone, without the orbital moment, which opposes the spin and is usually larger."], "caution": "Some of these results are doubtful; see the notes after them.", "values": {"formation_energy_eV_per_atom": -1.54, "energy_above_hull_meV_per_atom": 28, "cohesive_energy_eV_per_atom": 5.88, "band_gap_eV": 0.0, "states_at_fermi_level_per_eV_per_atom": 0.58, "unenhanced_sommerfeld_coefficient_mJ_per_K2_per_mol_of_atoms": 1.37, "density_g_per_cm3": 7.58, "volume_Å3_per_atom": 18.0, "magnetic_order": "antiferromagnetic", "kind_of_order_is_decided_in_this_method": false, "net_moment_μB_per_formula_unit": 0.0, "formation_energy_with_spin_orbit_eV_per_atom": -1.543, "band_gap_with_spin_orbit_eV": 0.0, "states_at_fermi_level_with_spin_orbit_per_eV_per_atom": 0.59, "dimensions_of_bonding": 3, "is_polar": false, "nearest_neighbours_Å": {"Ce–N": 2.55, "La–N": 2.59, "Ac–N": 2.66}, "neighbours": {"La1": "6 N at 2.59 Å, 6 La at 3.71 Å and 6 Ce at 3.71 Å [LaN₆ octahedron, angles 87 to 93°]", "La2": "6 N (2 at 2.67 and 4 at 2.69 Å), 6 La at 3.71 Å, 4 Ce at 3.71 Å and 2 Ac at 3.71 Å [LaN₆ octahedron]", "Ce": "6 N (4 at 2.55 and 2 at 2.57 Å), 4 Ce at 3.71 Å, 2 Ac at 3.71 Å and 6 La at 3.71 Å [CeN₆ octahedron]", "Ac": "6 N at 2.66 Å, 6 Ce at 3.71 Å and 6 La at 3.71 Å [AcN₆ octahedron]", "N1": "3 Ce at 2.57 Å and 3 La at 2.67 Å", "N2": "2 Ce at 2.55 Å, 3 La (1 at 2.59 and 2 at 2.69 Å) and 1 Ac at 2.66 Å"}, "lowest_mixture_of_other_formulas": [{"formula": "LaCeN2", "space_group": "R-3m", "share_of_atoms": 0.75, "formation_energy_eV_per_atom": -1.619, "structure_is_from": "the Materials Project"}, {"formula": "AcN", "space_group": "P6_3mc", "share_of_atoms": 0.125, "formation_energy_eV_per_atom": -1.291, "structure_is_from": "the Materials Project"}, {"formula": "LaN", "space_group": "I4mm", "share_of_atoms": 0.125, "formation_energy_eV_per_atom": -1.531, "structure_is_from": "our own calculations"}], "energy_above_that_mixture_meV_per_atom": 28}, "structure": {"cell": {"a": 7.411, "c": 18.164}, "sites": [["La", "3a", 0, 0, 0], ["La", "9e", 0.5, 0, 0], ["Ce", "9d", 0.5, 0, 0.5], ["Ac", "3b", 0, 0, 0.5], ["N", "6c", 0, 0, 0.2455], ["N", "18h", 0.16, 0.84, 0.0867]], "relaxed_in": "r²SCAN", "before_relaxation": {"source": "a calculated one from the Alexandria database", "space_group": "R-3m", "cell": {"a": 7.389, "c": 18.099}, "sites": [["La", "3a", 0, 0, 0], ["La", "9e", 0.5, 0, 0], ["Ce", "9d", 0.5, 0, 0.5], ["Ac", "3b", 0, 0, 0.5], ["N", "6c", 0, 0, 0.2434], ["N", "18h", 0.1578, 0.8422, 0.0886]]}}, "notes_on_the_results": {"notes": ["Through its 6 N, La1 shares edges with 6 La and 6 Ce, and corners with 6 Ac. Through its 6 N, La2 shares edges with 6 La, 4 Ce and 2 Ac, and corners with 6 Ce. Through its 6 N, Ce shares edges with 6 La, 4 Ce and 2 Ac, and corners with 6 La. Through its 6 N, Ac shares edges with 6 La and 6 Ce, and corners with 6 La.", "The LaN in the mixture lies 12 meV per atom below a measured form, which is in space group Fm-3m (COD 1537959).", "The magnetic order is undecided, since the lowest states are too close to rank with confidence."]}, "run_times": {"relaxation_and_ground_state": ["The learned potential PET-MAD, first guess at the structure, which DFT may not use (16 atoms): 10 s on 4 vCPUs (Intel Xeon).", "r²SCAN single point, 4 runs (16 atoms): from 47 s (5×5×5 k-mesh, light settings) to 2.0 min (5×5×5 k-mesh, spin-polarised, light settings) on 4 vCPUs (Intel Xeon), summing to 5.5 min.", "r²SCAN single point, 9 runs (spin-polarised): from 21 s (32 atoms, 64 k-points, light settings) to 3.5 min (32 atoms, 512 k-points) on 16 vCPUs, summing to 20 min.", "r²SCAN relaxation (16 atoms, 5×5×5 k-mesh, spin-polarised, 7 steps): 2.6 min on 16 vCPUs (Intel Xeon).", "r²SCAN single point with band energies (32 atoms, 512 k-points, bands at 48 k-points, spin-polarised): 2.9 min on 16 vCPUs (AMD EPYC).", "r²SCAN single point with density of states (32 atoms, 32 k-points, 256-point k-mesh for the density of states, spin-polarised): 51 s on 16 vCPUs (Intel Xeon).", "r²SCAN+SOC single point with density of states (32 atoms, 32 k-points, 256-point k-mesh for the density of states): 19 min on 16 vCPUs (Intel Xeon).", "Together these used 12 vCPU-hours."]}}